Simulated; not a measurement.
{"material": "amorphous SiO₂/largely crystalline HfO₂ with an oxide layer of 75% Tl and 25% Sc", "family": "dipole layers between amorphous silica and largely crystalline hafnia", "design": {"dopant": "Sc", "codopant": "Tl", "share": 75}, "added_cations_1e14_per_cm2": {"Sc": 1.81, "Tl": 5.44}, "method": "Learned potentials made this structure. NEP89 quenched the two films, and PET-MAD relaxed them, and then, with every mass set to 25 u, melted the middle of the stack at 5000 K, held it at 3200 K for 4.5 ps, cooled it to 1400 K in 9 ps and then to 100 K, and relaxed it. r²SCAN at 500 eV (PAW, Γ point, dipole correction) then relaxed it for up to 12 steps, towards 0.12 eV/Å. Atoms tagged 0 stayed where the potentials put them, and those tagged 2 moved as one body. The undoped stacks' and crystalline oxides' values were calculated beforehand in the DFT code, with the same PAW files. A threshold shift is the vacuum step of a blank, which is the same stack with a layer of HfO₂, less this stack's.", "check_against_measurements": "This method missed its check: for six elements, differences between mean shifts were 0.32 V off, where 0.25 was allowed and predicting no change gives 0.44. That supports a large change's direction, and not its size. The other quantities are unchecked. Measured with Sc alone, in other stacks: −0.05 V for a whole film of its oxide, with fixed charge taken out (Adachi et al., ECS Transactions 11(4), 157, 2007). No measured shift was compared for Tl.", "limits": "There is no silicon channel, gate metal or fixed charge, and the layer was put at the interface by hand. The potentials have no explicit long-range electrostatics. PET-MAD's energies favour large dipoles more than r²SCAN's do, so it probably exaggerates differences between layers. The slab's free faces can set its gap. The melt's height is fixed by an assumed volume for each oxide, which the added thickness mostly repeats.", "note": "This is one small glass. Its step scatters from glass to glass by 0.6 to 1.2 V, depending on the layer, so only the mean of many is a prediction. A state's shares are as the DFT code divides it among the atoms, and another division would give other shares.", "zero_of_the_shifts": "The blank only adds HfO₂ to HfO₂, which should shift nothing, yet its vacuum step lies 0.26 ± 0.05 V from that of the stack with no layer, for an unknown cause. So the zero of these shifts is unsure by about that much, and those from the blank were mostly more negative than the measured ones.", "threshold_shift_of_all_cells_V": {"mean": -1.043, "standard_error": 0.072, "cells": 125, "mean_from_the_stack_with_no_layer": -0.776}, "r2SCAN": {"vacuum_step_hafnia_less_silica_eV": -1.438, "slab_gap_eV": 2.717, "highest_filled_state_shares": {"O": 0.61, "Si": 0.03, "Hf": 0.01, "Sc": 0.02, "Tl": 0.33}, "lowest_empty_state_shares": {"O": 0.34, "Si": 0.01, "Hf": 0.15, "Sc": 0.01, "Tl": 0.48}, "threshold_shift_V": -0.242, "largest_force_left_eV_per_angstrom": 0.443, "dopants": {"Sc": {"effective_coordination_number": 4.96, "oxygen_bond_angstrom": 2.072, "share_of_its_oxygens_on_Si": 0.22, "share_of_its_oxygens_on_Hf": 0.89}, "Tl": {"effective_coordination_number": 3.5, "oxygen_bond_angstrom": 2.64, "share_of_its_oxygens_on_Si": 0.63, "share_of_its_oxygens_on_Hf": 0.53}}, "Si_O_Si_bridges": 43, "oxygens_on_one_Si": 10, "O_O_bonds": 0}, "structure_from_the_learned_potentials": {"cell_angstrom": [10.5, 10.5, 29.0], "elements": "O O Si O O Si O Si Si O O O Si O O O O O O O O O O Si O O O O O Si Si O Si Si O O O O Si O O O O Si Si O Si Si Si O O Si Si O Si O O O Si O O O Si O Si O O Si O O O Si O O Hf O O O Hf O Hf O O O O O O Hf O O Hf O O O O O Hf O Hf O Hf O Hf O Hf Hf O Hf Hf Hf O Hf O O Hf O O Hf O Hf O Hf O O O O O O O O Hf Hf O Hf O O O O Hf O Hf O O O Sc Tl Tl Tl Sc O O O Tl O Tl O Tl O", "tags": "10111001000001111011110001100110010111100010001010000010110100100001101012122121121112211211112112221122221222212121212211221221111211122221121211111111111111", "positions_angstrom": [[6.327, 6.636, 10.765], [4.267, 9.809, 8.787], [1.66, 1.469, 11.268], [8.262, 2.168, 14.467], [0.264, 2.06, 10.685], [1.011, 0.326, 6.74], [6.202, 9.382, 6.867], [9.054, 9.531, 11.822], [4.406, 6.244, 7.209], [1.91, 1.123, 5.638], [3.037, 5.492, 7.599], [6.726, 3.792, 5.179], [10.164, 8.204, 6.627], [1.152, 6.482, 10.01], [8.808, 10.427, 13.146], [1.413, 0.187, 12.227], [8.288, 2.155, 11.818], [7.624, 4.59, 7.597], [2.199, 9.054, 10.367], [10.416, 8.65, 11.84], [2.318, 2.568, 12.243], [2.712, 1.074, 10.107], [8.337, 10.475, 7.857], [10.288, 6.881, 9.169], [7.386, 8.302, 8.906], [1.985, 4.089, 9.409], [7.77, 8.576, 11.58], [5.408, 3.419, 7.461], [9.9, 5.67, 8.163], [1.51, 9.083, 11.869], [5.367, 5.297, 11.009], [10.489, 1.35, 7.445], [3.357, 1.663, 6.165], [2.169, 5.288, 10.535], [8.288, 2.269, 6.526], [1.674, 4.964, 12.103], [3.776, 5.621, 10.63], [5.544, 4.838, 12.514], [7.566, 7.565, 10.327], [9.252, 4.658, 5.675], [2.946, 2.609, 7.446], [0.332, 9.541, 6.014], [3.019, 6.263, 18.051], [2.288, 4.052, 7.775], [7.985, 3.82, 6.207], [8.599, 2.178, 9.161], [9.197, 1.648, 10.584], [4.647, 9.438, 7.246], [2.768, 10.154, 9.322], [0.233, 6.815, 5.992], [1.908, 10.267, 7.964], [6.268, 4.406, 8.45], [8.918, 1.454, 7.764], [4.84, 5.424, 5.843], [1.419, 3.649, 13.081], [10.433, 8.205, 8.241], [2.245, 8.238, 12.981], [6.126, 4.128, 10.034], [7.622, 9.087, 7.521], [9.021, 6.826, 10.199], [4.16, 0.255, 6.393], [5.475, 5.844, 8.417], [7.811, 1.263, 13.18], [4.175, 7.852, 6.999], [10.364, 5.351, 6.631], [8.543, 8.26, 6.468], [1.026, 4.237, 6.773], [3.352, 6.099, 16.428], [8.507, 9.57, 18.029], [4.233, 2.712, 5.249], [9.165, 0.031, 10.546], [5.255, 3.833, 5.864], [8.193, 7.894, 19.994], [6.769, 0.895, 23.761], [4.698, 0.918, 18.073], [6.772, 4.394, 23.77], [1.517, 0.892, 23.761], [5.672, 7.97, 20.137], [2.813, 9.635, 23.392], [0.521, 9.398, 18.115], [7.062, 6.113, 19.692], [9.539, 2.642, 22.002], [3.376, 2.41, 18.633], [4.339, 7.414, 16.369], [2.945, 4.52, 19.991], [9.21, 7.894, 23.813], [6.817, 6.141, 21.809], [9.732, 0.693, 18.226], [0.366, 4.422, 20.116], [6.814, 9.644, 21.804], [1.758, 6.162, 19.679], [8.381, 6.25, 18.023], [2.948, 7.852, 19.9], [8.225, 4.418, 19.733], [6.818, 2.651, 21.807], [5.674, 0.866, 20.073], [10.026, 2.759, 15.186], [1.565, 6.138, 21.809], [2.816, 2.638, 23.395], [6.769, 7.896, 23.762], [7.054, 9.655, 19.658], [0.73, 0.958, 19.831], [8.065, 9.641, 23.387], [4.285, 9.637, 22.002], [0.151, 0.892, 22.287], [8.066, 2.64, 23.391], [3.289, 9.942, 18.506], [8.066, 6.141, 23.394], [2.814, 6.136, 23.396], [0.151, 7.891, 22.288], [3.959, 7.888, 23.819], [1.728, 2.907, 19.669], [3.964, 4.387, 23.821], [2.237, 6.108, 15.336], [5.4, 7.889, 22.291], [9.422, 4.297, 16.177], [4.288, 6.139, 22.008], [9.675, 4.526, 18.197], [1.517, 7.888, 23.764], [0.154, 4.392, 22.291], [10.466, 1.19, 16.38], [1.753, 9.503, 19.684], [9.21, 0.889, 23.812], [9.537, 9.642, 21.996], [5.777, 4.318, 20.218], [3.958, 0.883, 23.814], [1.568, 2.648, 21.808], [8.283, 0.794, 19.877], [0.393, 7.885, 20.182], [8.878, 2.552, 18.236], [4.47, 7.935, 18.438], [5.405, 4.391, 22.295], [5.764, 9.594, 18.044], [7.243, 2.597, 19.662], [3.771, 1.286, 16.322], [4.29, 2.641, 22.008], [1.564, 9.639, 21.805], [9.213, 4.39, 23.815], [5.399, 0.889, 22.289], [1.063, 3.384, 17.806], [9.574, 7.848, 18.548], [1.521, 4.391, 23.769], [10.336, 3.407, 13.221], [9.538, 6.141, 22.005], [4.51, 4.349, 18.692], [0.413, 6.859, 14.182], [6.732, 4.357, 15.926], [4.789, 2.592, 13.696], [2.676, 2.94, 16.481], [5.589, 6.124, 18.363], [5.97, 2.644, 18.075], [6.283, 0.918, 13.115], [8.178, 4.825, 12.557], [0.382, 6.253, 18.189], [4.64, 7.852, 13.589], [3.965, 4.521, 16.575], [2.023, 9.879, 15.674], [1.721, 3.308, 14.695]]}, "structure_after_r2SCAN": {"cell_angstrom": [10.5, 10.5, 29.0], "elements": "O O Si O O Si O Si Si O O O Si O O O O O O O O O O Si O O O O O Si Si O Si Si O O O O Si O O O O Si Si O Si Si Si O O Si Si O Si O O O Si O O O Si O Si O O Si O O O Si O O Hf O O O Hf O Hf O O O O O O Hf O O Hf O O O O O Hf O Hf O Hf O Hf O Hf Hf O Hf Hf Hf O Hf O O Hf O O Hf O Hf O Hf O O O O O O O O Hf Hf O Hf O O O O Hf O Hf O O O Sc Tl Tl Tl Sc O O O Tl O Tl O Tl O", "tags": "10111001000001111011110001100110010111100010001010000010110100100001101012122121121112211211112112221122221222212121212211221221111211122221121211111111111111", "positions_angstrom": [[6.373, 6.685, 10.721], [4.267, 9.809, 8.787], [1.704, 1.585, 11.207], [8.546, 2.279, 14.496], [0.312, 2.158, 10.601], [1.011, 0.326, 6.74], [6.202, 9.382, 6.867], [9.097, 9.59, 11.848], [4.406, 6.244, 7.209], [1.91, 1.123, 5.638], [3.037, 5.492, 7.599], [6.726, 3.792, 5.179], [10.164, 8.204, 6.627], [1.197, 6.53, 9.933], [8.882, 10.487, 13.171], [1.395, 0.321, 12.174], [8.398, 2.225, 11.839], [7.624, 4.59, 7.597], [2.179, 9.118, 10.361], [10.448, 8.695, 11.881], [2.426, 2.679, 12.148], [2.75, 1.13, 10.062], [8.337, 10.475, 7.857], [10.288, 6.881, 9.169], [7.386, 8.302, 8.906], [2.023, 4.114, 9.408], [7.81, 8.642, 11.577], [5.408, 3.419, 7.461], [9.9, 5.67, 8.163], [1.51, 9.212, 11.861], [5.422, 5.354, 10.973], [10.489, 1.35, 7.445], [3.357, 1.663, 6.165], [2.24, 5.373, 10.458], [8.288, 2.269, 6.526], [1.777, 5.116, 12.022], [3.845, 5.688, 10.561], [5.627, 4.956, 12.486], [7.61, 7.616, 10.337], [9.252, 4.658, 5.675], [2.946, 2.609, 7.446], [0.332, 9.541, 6.014], [3.448, 7.146, 17.646], [2.288, 4.052, 7.775], [7.985, 3.82, 6.207], [8.599, 2.178, 9.161], [9.257, 1.696, 10.576], [4.647, 9.438, 7.246], [2.778, 10.192, 9.313], [0.233, 6.815, 5.992], [1.908, 10.267, 7.964], [6.268, 4.406, 8.45], [8.918, 1.454, 7.764], [4.84, 5.424, 5.843], [1.604, 3.813, 12.985], [10.433, 8.205, 8.241], [2.309, 8.445, 12.973], [6.165, 4.149, 10.036], [7.622, 9.087, 7.521], [9.052, 6.852, 10.22], [4.16, 0.255, 6.393], [5.475, 5.844, 8.417], [7.981, 1.379, 13.258], [4.175, 7.852, 6.999], [10.364, 5.351, 6.631], [8.543, 8.26, 6.468], [1.026, 4.237, 6.773], [3.996, 6.634, 16.184], [9.154, 10.026, 17.808], [4.233, 2.712, 5.249], [9.239, 0.079, 10.568], [5.255, 3.833, 5.864], [8.866, 8.346, 19.773], [7.483, 1.364, 23.51], [5.356, 1.359, 17.787], [7.486, 4.864, 23.52], [2.232, 1.362, 23.51], [6.35, 8.428, 19.87], [3.527, 10.104, 23.141], [1.183, 9.848, 17.899], [7.684, 6.576, 19.443], [10.253, 3.112, 21.751], [4.056, 2.787, 18.499], [5.159, 7.809, 16.098], [3.63, 5.053, 19.524], [9.925, 8.364, 23.562], [7.531, 6.61, 21.558], [10.408, 1.115, 18.054], [1.059, 4.9, 19.889], [7.528, 10.114, 21.553], [2.414, 6.653, 19.401], [8.949, 6.767, 17.748], [3.64, 8.31, 19.744], [8.883, 4.884, 19.447], [7.532, 3.12, 21.556], [6.366, 1.307, 19.827], [10.266, 3.038, 15.124], [2.28, 6.608, 21.558], [3.53, 3.108, 23.144], [7.484, 8.365, 23.511], [7.715, 10.113, 19.407], [1.409, 1.414, 19.63], [8.779, 10.11, 23.136], [5.0, 10.106, 21.751], [0.866, 1.362, 22.036], [8.78, 3.11, 23.14], [3.971, 10.36, 18.271], [8.78, 6.611, 23.143], [3.529, 6.606, 23.146], [0.865, 8.361, 22.037], [4.673, 8.358, 23.568], [2.401, 3.386, 19.432], [4.678, 4.856, 23.57], [3.023, 6.648, 14.953], [6.114, 8.358, 22.04], [9.889, 4.735, 15.972], [5.002, 6.608, 21.757], [10.282, 4.972, 17.928], [2.232, 8.358, 23.513], [0.869, 4.861, 22.041], [11.05, 1.539, 16.164], [2.439, 9.949, 19.456], [9.924, 1.358, 23.562], [10.251, 10.112, 21.745], [6.476, 4.761, 19.973], [4.672, 1.353, 23.564], [2.282, 3.118, 21.557], [8.972, 1.244, 19.671], [1.073, 8.349, 19.928], [9.528, 2.963, 17.968], [5.094, 8.442, 18.206], [6.119, 4.86, 22.044], [6.434, 10.05, 17.778], [7.926, 3.032, 19.416], [4.292, 1.766, 16.151], [5.005, 3.111, 21.757], [2.278, 10.109, 21.554], [9.928, 4.859, 23.564], [6.114, 1.358, 22.038], [1.66, 3.796, 17.585], [10.218, 8.315, 18.321], [2.235, 4.861, 23.519], [10.54, 3.445, 13.14], [10.252, 6.611, 21.754], [5.277, 4.618, 18.396], [0.812, 7.105, 14.515], [7.423, 6.573, 15.652], [4.964, 2.808, 13.613], [3.182, 3.422, 16.209], [6.168, 6.541, 18.133], [6.624, 3.046, 17.854], [6.44, 1.099, 13.274], [8.37, 4.908, 12.395], [0.96, 6.676, 17.95], [4.64, 7.815, 13.237], [4.441, 5.037, 16.475], [2.535, 10.344, 15.448], [1.988, 3.724, 14.582]]}, "run_times": ["melt and quench of 2 cells with the learned potential PET-MAD, 64 runs (158 atoms): 2,250 to 5,019 s each on 4 vCPUs (AMD EPYC, Intel Xeon).", "r²SCAN relaxation, 125 runs (158 atoms): 89 to 966 s each on 16 vCPUs (AMD EPYC, Intel Xeon).", "HSE06 single point, 4 runs (158 atoms): 521 to 695 s each on 16 vCPUs (AMD EPYC, Intel Xeon)."]}